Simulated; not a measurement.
{"formula": "Ba2AuAs", "space_group": "Fm-3m", "property": "Seebeck coefficient against doping and temperature", "of": {"carriers": "electrons"}, "method": {"name": "Boltzmann equation at a constant relaxation time, on HSE06's bands with spin–orbit coupling, as our own script fitted them to its levels and r²SCAN's", "program": "The DFT code and BoltzTraP2 26.3.1", "known_error": "In our tests on 16 doped crystals with gaps under 1 eV in r²SCAN, it missed 66 measured coefficients by 20 μV/K in the median, and nine in ten by under 70."}, "notes": ["BoltzTraP2 interpolated the bands from 231 k-points that symmetry leaves distinct, and misses further points near the edges by about 1 meV.", "Each mass is that of one parabolic band with as many electrons and the same conductivity or Seebeck coefficient. Those are of the electrons alone, and count the undoped crystal's own among them.", "While one sign of carrier conducts, the coefficient depends on how the relaxation time changes with energy, and not on its length. The second set of values has scattering in proportion to the density of states, which in doped crystals missed measurements by more, nearly always falling short, and sometimes had the wrong sign.", "The highest power factor is sought among the dopings of 10¹⁷ to 10²¹ per cm³ that give the coefficient the carriers' own sign, and leave the Fermi level within 0.5 eV of the gap.", "Doping only moves the Fermi level in the static crystal's bands, which is crude at 10²¹ per cm³. Phonon drag and polarons are left out, and whether the crystal can be so doped or so heated isn't calculated."], "caution": "Some of these results are doubtful; see the notes after them.", "structure": {"cell": {"a": 7.918}, "sites": [["Ba", "8c", 0.25, 0.25, 0.25], ["Au", "4a", 0, 0, 0], ["As", "4b", 0.5, 0.5, 0.5]], "relaxed_in": "r²SCAN+rVV10", "starting_structure": "a calculated one from the Open Quantum Materials Database"}, "values": {"net_doping_per_cm3": [1e+18, 1e+19, 1e+20, 1e+21], "seebeck_coefficient_microvolt_per_K": {"300 K": [-460, -265, -100, -28], "600 K": [-551, -355, -171, -53], "900 K": [-413, -407, -221, -76]}, "seebeck_coefficient_with_scattering_by_density_of_states_microvolt_per_K": {"300 K": [-407, -216, -64, 9], "600 K": [-496, -300, -120, 6], "900 K": [-463, -348, -160, -6]}, "conductivity_over_relaxation_time_1e18_per_ohm_m_s": {"300 K": [0.18, 1.8, 17, 120], "600 K": [0.16, 1.6, 15, 110], "900 K": [0.23, 1.5, 14, 98]}, "undoped_seebeck_coefficient_microvolt_per_K": {"600 K": -250, "900 K": -163}, "undoped_seebeck_coefficient_with_scattering_by_density_of_states_microvolt_per_K": {"600 K": -550, "900 K": -386}, "undoped_conductivity_over_relaxation_time_1e18_per_ohm_m_s": {"600 K": 0.0054, "900 K": 0.16}, "undoped_carriers_of_each_sign_per_cm3": {"600 K": 2.2e+16, "900 K": 7e+17}, "fermi_level_above_the_conduction_band_bottom_eV": {"300 K": [-0.07, -0.01, 0.09, 0.38], "600 K": [-0.2, -0.08, 0.06, 0.36], "900 K": [-0.34, -0.18, 0.02, 0.33]}, "conductivity_mass_in_electron_masses": {"300 K": [0.16, 0.16, 0.17, 0.24], "600 K": [0.17, 0.17, 0.18, 0.26], "900 K": [0.19, 0.19, 0.2, 0.29]}, "seebeck_mass_in_electron_masses": {"300 K": [0.77, 0.77, 0.78, 0.93], "600 K": [0.79, 0.79, 0.8, 0.89], "900 K": [0.81, 0.81, 0.82, 0.88]}, "highest_power_factor_over_relaxation_time_1e10_W_per_m_K2_s": {"300 K": 18, "600 K": 46, "900 K": 78}, "doping_at_that_power_factor_per_cm3": {"300 K": 5e+19, "600 K": 2e+20, "900 K": 3e+20}, "seebeck_coefficient_at_that_power_factor_microvolt_per_K": {"300 K": -138, "600 K": -140, "900 K": -149}, "gap_of_these_bands_eV": 0.86}, "ground_state": {"method": "r²SCAN+rVV10", "program": "dft", "energy_above_hull_meV_per_atom": 16, "magnetic_order": "none"}, "notes_on_the_results": {"notes": ["The bands are r²SCAN's, corrected by a fit to HSE06's own levels at 51 k-points. Near the edges the fit misses a point that is left out of it by about 1 meV, on average.", "The bands have a gap of 0.86 eV, against a gap of 0.77 eV in r²SCAN with spin–orbit coupling.", "Within 0.3 eV of their bottom, the conduction bands have minima at a point near k = (0.46, 0, 0) (6 valleys). Here k is in the reciprocal axes of the conventional cell. Valleys with a barrier of under 15 meV between them count as one.", "The undoped crystal's own electrons and holes change the coefficient by 10 μV/K or more up to 10¹⁸ per cm³ at 900 K, and the second set's often at heavier doping and lower temperature too. Those values hang on the gap, and on giving electrons and holes the same relaxation time.", "The undoped values hang on the gap, and the coefficient above all on the assumption that electrons and holes have the same relaxation time. At 600 K they hold only for a perfect crystal, since a real one's defects can outnumber so few carriers. At 300 K the gap is too wide for the sums to give them.", "The remaining notes are on the crystal's structure and ground state.", "At its size, the gap in r²SCAN+rVV10 is typically 20 to 40% too narrow, by our tests, and can be under half the real one."]}, "run_times": {"this_property": ["r²SCAN single point, 2 runs (4 atoms): 4 s (4×4×4 k-mesh) and 5 s (7×7×7 k-mesh) on 4 vCPUs (AMD EPYC).", "r²SCAN single point with band energies, 5 runs (4 atoms, 4×4×4 k-mesh): from 4 s (bands at 14 k-points) to 8 s (bands at 71 k-points) on 4 vCPUs (AMD EPYC), summing to 32 s.", "r²SCAN+SOC single point with band energies, 5 runs (4 atoms, 4×4×4 k-mesh): from 10 s (bands at 8 k-points) to 28 s (bands at 68 k-points) on 4 vCPUs (Intel Xeon), summing to 86 s.", "r²SCAN+SOC single point with band energies (4 atoms, 4×4×4 k-mesh, bands at 116 k-points): 8 s on 16 vCPUs (AMD EPYC).", "Gaussian-process model of a hybrid's correction to the bands, 3 runs: 1 to 2 s each on 4 vCPUs (Intel Xeon), summing to 5 s.", "HSE06+SOC single point with band energies, 2 runs (4 atoms, 4×4×4 k-mesh, light settings): 71 s (bands at 24 k-points) and 83 s (bands at 19 k-points) on 16 vCPUs (Intel Xeon).", "BoltzTraP2, band interpolation and Boltzmann transport (4 atoms, 5 bands, 231 irreducible k-points): 10 s on 4 vCPUs (Intel Xeon).", "BoltzTraP2, band interpolation and search for valleys (4 atoms, 5 bands, 231 irreducible k-points): 10 s on 4 vCPUs (Intel Xeon).", "Together these used 53 vCPU-minutes."]}}